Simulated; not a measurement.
{"formula": "U3Co3Sb4", "space_group": "I-43d", "property": "orbital make-up of the electronic states", "method": {"name": "r²SCAN, with Löwdin's projections of the states", "program": "our DFT code", "known_error": "In our tests on 61 crystals, our DFT code and VASP agreed within 0.05 eV on a centre and 1 point on a share nine times in ten, but another choice of orbitals often changes a share by 10 to 60% of itself, and typically moves a centre by 0.1 eV, or by 0.3 for an early metal's d and 0.7 for a metal's p."}, "notes": ["Our DFT code projects the states on free atoms' orbitals, made orthogonal by Löwdin's method, and our own script averages over energy, so counts and shares are approximate.", "A shell's centre is the mean energy of the middle 80% of its filled states, over all its element's atoms, and its marks are the means around their 10% and 90% points. Its count includes its share of the bonds, so a formally empty shell has one too.", "Energies are from the Fermi level, and states are counted down to −12 eV, or −17 for U 6d, Sb 5s and Sb 5p. A shell may have gaps between its marks, so its centre is a mean and needn't be a level. Weight in a distant band can pull a mark far out, and the centre too.", "In reality the 5f states of U are much changed by spin–orbit coupling and by correlation, which are left out, so their figures are only a rough guide.", "Densities of states are of both spins, and are converged to about 5%, except beside narrow peaks and in dips. Those at the Fermi level are averaged over about 0.1 eV, so beside a steep edge they take in its tail.", "The rest of the states lies in shells that aren't named, such as most elements' outer s, or in no orbital, as between the atoms. Most metals' empty p shells aren't projected on, so their neighbours' counts and shares take in part of that weight.", "The d shell of U is wide enough to take in part of the neighbours' states, so its weight in the filled states and at the Fermi level can be too high.", "These states are calculated without spin–orbit coupling, which would split Sb 5p.", "The remaining notes are on the crystal's structure and ground state.", "A partly filled 5f shell has several states in r²SCAN, and a calculation can end in one that is up to 0.1 eV per atom above the lowest, with another gap and another ranking of the magnetic orders. In our tests, r²SCAN's volumes for metals with moments on uranium ran from 4% too small to 7% too large.", "DFT can miss strong correlation in the 5f bands of uranium, so the real states at the Fermi level may be quite different.", "r²SCAN can give a metal moments that are too large, or that the real one lacks, and can choose the wrong order."], "caution": "The crystal's structure or ground state is in some doubt; see the notes after the results.", "structure": {"cell": {"a": 9.381}, "sites": [["U", "12a", 0.375, 0, 0.25], ["Co", "12b", 0.875, 0, 0.25], ["Sb", "16c", 0.0807, 0.0807, 0.0807]], "relaxed_in": "r²SCAN", "starting_structure": "a calculated one from the Materials Project"}, "values": {"filled_shells": {"U 6d": {"electrons_per_atom": 3.1, "centre_eV": null, "lower_mark_eV": null, "upper_mark_eV": -0.6}, "U 5f": {"electrons_per_atom": 2.9, "centre_eV": -0.85, "lower_mark_eV": -2.3, "upper_mark_eV": -0.2}, "Co 3d": {"electrons_per_atom": 7.8, "centre_eV": -2.0, "lower_mark_eV": -3.5, "upper_mark_eV": -0.7}, "Sb 5s": {"electrons_per_atom": 1.4, "centre_eV": -9.68, "lower_mark_eV": -10.6, "upper_mark_eV": -6.0}, "Sb 5p": {"electrons_per_atom": 3.3, "centre_eV": -3.09, "lower_mark_eV": -5.2, "upper_mark_eV": -0.8}}, "states_at_the_fermi_level_per_eV_per_atom": 0.37, "mean_states_per_eV_per_atom_in_ranges_from_the_fermi_level": {"−1.5 to 0 eV": 1.46, "−0.3 to 0 eV": 0.81, "0 to 0.3 eV": 0.74, "0 to 1.5 eV": 1.36}, "shares_at_the_fermi_level_percent": {"U 5f": 61, "Co 3d": 22, "U 6d": 8, "Sb 5p": 6, "the rest": 3}, "states_at_the_fermi_level_per_eV_per_atom_of_its_element": {"U 6d": 0.1, "U 5f": 0.75, "Co 3d": 0.26, "Sb 5s": 0.003, "Sb 5p": 0.051}}, "ground_state": {"method": "r²SCAN", "program": "our DFT code", "energy_above_hull_meV_per_atom": 0, "magnetic_order": "ferrimagnetic"}, "notes_on_the_results": {"notes": ["Part of U 6d lies far down, among the s bands, which pull its lower mark down to −8.4 eV, and can pull its centre too, which comes out at −2.94 eV, so neither is given as a value.", "Within 1.5 eV of the Fermi level the density of states, per eV and atom and averaged over about 0.1 eV, is highest (3.04) at the upper end of that range. Within 1.5 eV of the Fermi level it is lowest (0.37) at the Fermi level.", "The remaining notes are on the crystal's structure and ground state.", "The ground state's moments on uranium are the spins alone, without the orbital moments that spin–orbit coupling brings. The real moments on uranium, and their order, may be quite different, and in many such metals they vanish.", "Spin–orbit coupling takes the ground state's density of states at the Fermi level from 0.37 to 0.53 per eV per atom. So large a change may come from a sharp peak, and is then unreliable."]}, "run_times": {"this_property": ["Our DFT code, r²SCAN single point with density of states (20 atoms, 6×6×6 k-mesh, 10×10×10 k-mesh for the density of states, spin-polarised): 3.4 min on 16 vCPUs (AMD EPYC)."]}}